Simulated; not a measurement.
{"formula": "TaCoAs", "space_group": "Pnma", "property": "magnetic ground state among collinear orders", "method": {"name": "r²SCAN", "program": "dft", "known_error": "On metals of V to Ni other than oxides and halides in our tests, it told rightly whether a magnet has a net moment or is an antiferromagnet in 82 of 96, made strong magnets' net moments 14% too large on average, and gave moments to 13 of 22 that have no magnetic order. Its competing phases and elements may have used any of our builds. Put on one zero, their energies agreed within 0.13 meV per atom in nine of ten, but about one magnetic run in fifty ended in another state."}, "notes": ["The moments are spins alone, and a site's is that within a sphere whose radius is about 0.4 of its atom's shortest bond.", "The values with spin–orbit coupling rest on a further run, with no atom moved and the spins started along c. All the others leave it out.", "The polarisation is averaged over about 0.1 eV.", "Moments that are too large can reverse the polarisation's sign, as they do in iron.", "r²SCAN puts the magnetic metals Cr, Fe and Co too low in energy beside many of their compounds, so one that has been made can seem unstable, most of all where that element is among its competing phases.", "In our tests r²SCAN made most magnetic metals' net moments too large, a few by over half. A weak moment can be several times too large, and even a large one may not be real."], "caution": "Some of these results are doubtful; see the notes after them.", "structure": {"cell": {"a": 6.269, "b": 3.695, "c": 7.139}, "sites": [["Ta", "4c", 0.0202, 0.25, 0.169], ["Co", "4c", 0.1476, 0.25, 0.5675], ["As", "4c", 0.281, 0.25, 0.878]], "relaxed_in": "r²SCAN", "starting_structure": "a calculated one from the Materials Project"}, "values": {"magnetic_order": "ferromagnetic", "kind_of_order_is_decided_in_this_method": true, "net_moment_μB_per_formula_unit": 0.79, "magnetisation_T": 0.22, "site_moments_μB": {"Ta": 0.03, "Co": 0.8}, "spin_polarisation_at_fermi_level_percent": 6, "with_spin_orbit": {"sizes_of_spin_moments_μB": {"Co": 0.8}, "net_spin_moment_μB_per_formula_unit": 0.79}, "without_it_on_the_same_k_points": {"sizes_of_spin_moments_μB": {"Co": 0.8}, "net_spin_moment_μB_per_formula_unit": 0.79}, "list_of_orders": [{"order": "parallel spins", "energy_meV_per_magnetic_atom": 0}, {"order": "spins opposed in none of the Co–Co pairs at 2.79 Å, half at 4.08 Å and 2/3 at 6.71 Å (0.6 μB on Co)", "energy_meV_per_magnetic_atom": 22}, {"order": "spins opposed in half of the Co–Co pairs at 2.79 Å, none at 4.08 Å and half at 6.71 Å (0.2 to 0.7 μB on Co)", "energy_meV_per_magnetic_atom": 23}, {"order": "spins opposed in 1/4 of the Co–Co pairs at 2.79 Å, half at 4.08 Å and 7/12 at 6.71 Å (0.6 μB on Co)", "energy_meV_per_magnetic_atom": 27}]}, "ground_state": {"method": "r²SCAN", "program": "dft", "energy_above_hull_meV_per_atom": 64}, "notes_on_the_results": {"notes": ["By their coarse meshes of k-points, the list's energies can be several meV off.", "This is the lowest state found from 16 collinear starts. The list's distances and energies, per Co, are from rougher runs with fewer k-points, on the structure relaxed from parallel spins. With the two compared states relaxed and with the full k-points, the best other state (spins opposed in none of the pairs at 2.79 Å and all at 6.71 Å) lies 15.0 meV per Co higher. The list leaves out further states, from +29 up."]}}